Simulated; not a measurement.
{"material": "amorphous Mg₀.₉Sm₀.₁O₁.₀₅ on Si₃Ge", "family": "amorphous insulators on silicon, germanium and other cubic channels", "design": {"channel": "Si3Ge", "host": "Mg", "guest": "Sm", "share": 0.1, "nitrogen": 0}, "what": "one periodic stack of amorphous Mg₀.₉Sm₀.₁O₁.₀₅ and Si₃Ge(001), with two interfaces", "formula": "Mg59Sm6Ge24O84Si64", "method": "A stack is periodic, with two abrupt interfaces on Si₃Ge(001), and has no native oxide, interlayer, hydrogen or fixed charge. The insulator has just enough extra anions to take the electrons of the faces' cut bonds. The channel is an unstrained, ordered cell of eight atoms, and not a random alloy. The insulator was melted and quenched between the faces by the learned potential PET-MAD, with every mass set to 25 u, under restraints that keep the channel whole, its back bonds free of anions, the anions apart and the film unpolarised. Then r²SCAN relaxed it for up to about eight steps at one k-point, with the channel's inner planes held, and lined up the two sides by the potentials at their atoms. The insulator's edges are medians over 6 cells of the glass alone, which PET-MAD quenched and r²SCAN relaxed. They are from PBE0 with 1/ε∞ of exact exchange, in one snapshot of PET-MAD's zero-point and 300 K vibrations. The channel's edges are HSE06's at r²SCAN's lattice, with the valence edge raised as spin–orbit coupling raises r²SCAN's. The code is our DFT code, but for the channel's lattice and spin–orbit shift and the glass's ε∞, which are VASP's.", "check_against_measurements": {"summary": "This method failed its check, against internal photoemission from one group on 12 channels and photoemission from seven groups on silicon. Between channels, a change in the insulator's conduction edge over the channel's valence edge was 0.68 eV off (root mean square), where 0.5 was allowed and predicting no change gives 0.70. A change of insulator was 0.69 eV off for electrons, against 0.64, and 0.87 for holes, against 0.92. Without silica, both were about twice as far off as predicting no change. Against internal photoemission, the conduction edges of insulators other than silica lay 0.5 eV too low on silicon, on average, and 0.5 eV too high on germanium. Barriers for holes were 0.7 eV too high on average, and Al₂O₃'s and HfO₂'s on silicon 0.9 to 2.3 eV too high. Nine of the alloy channels weren't compared, SiGe among them. The channel's gap, which the barrier for electrons subtracts, is unchecked, as are the density, the permittivity and the bonds.", "properties": {}}, "known_limit": "Where our DFT code holds a lanthanide's 4f shell in the core, it uses pslibrary's PAW files with an added f projector. That projector was set by agreement with VASP, so a repeat in VASP isn't wholly independent.", "caveats": ["The potential feels no long-range field, and it sets where the ions near the interface end up, and so the interface's dipole. Melting eight pairs again in r²SCAN moved their mean barriers by up to 0.7 eV, and the standard errors leave that out.", "A stack has a gap if r²SCAN gives it over 0.3 eV at its one k-point. The others are averaged in, and the mean is unsound if they are the majority.", "The learned potential treated Sm as Y. DFT has Sm with its 4f shell in the core, so the edges leave out any 4f levels.", "By our own rule, a cell is partly crystallised if its cations' strongest Bragg peak is over half a perfect crystal's. Glassy ones have 0.15 to 0.4 of it, and some lie between.", "The hybrid's gaps of these glasses can miss those of real films by about 2 eV either way. Silica's is 9.9 eV against a measured 8.9 (Afanas'ev and Stesmans, 2000)."], "against_photoemission": "This very pair wasn't compared. In the check's MgO on Si, the insulator's conduction edge over the channel's valence edge is 0.80 eV below one group's measured value, and the barrier for holes is 0.31 eV above what follows from that group's gap of the insulator. This design may miss by another amount.", "this_stack": {"electron_barrier_ev": 1.036, "hole_barrier_ev": 3.699, "r2scan_gap_at_one_k_point_ev": 1.157}, "mean_of_all_stacks": {"electron_barrier_ev": 1.698, "hole_barrier_ev": 3.036, "percent_with_a_gap": 100.0}, "partly_crystallised": false, "strongest_bragg_peak_of_the_cations": 0.194, "mean_atom_of_the_channel_faces": {"bonds_to_insulator_anions": 2.062, "bonds_to_insulator_cations": 0.25, "bonds_along_the_face": 0.0, "share_with_under_four_bonds": 0.0}, "largest_force_left_ev_angstrom": 0.092, "quench_ps": 13.8, "structure_from_learned_potential": {"lattice_angstrom": [[10.99, 0.0, 0.0], [0.0, 10.99, 0.0], [0.0, 0.0, 31.25]], "sites_fractional": [["Si", 0.9915, 0.9835, 0.4457], ["Si", 0.2863, 0.2708, 0.4425], ["Si", 0.0241, 0.5288, 0.4382], ["Si", 0.235, 0.7309, 0.4356], ["Si", 0.5238, 0.0279, 0.4477], ["Si", 0.735, 0.2343, 0.4467], ["Si", 0.4877, 0.4885, 0.4367], ["Si", 0.7825, 0.7743, 0.4407], ["Ge", 0.1282, 0.37, 0.4006], ["Si", 0.3893, 0.1305, 0.3982], ["Ge", 0.1243, 0.8786, 0.3963], ["Si", 0.3794, 0.6274, 0.3942], ["Ge", 0.6309, 0.3705, 0.3978], ["Si", 0.881, 0.1291, 0.4027], ["Ge", 0.6244, 0.8777, 0.4023], ["Si", 0.8837, 0.6347, 0.3943], ["Si", 0.0003, 0.249, 0.3547], ["Ge", 0.256, 0.0061, 0.3536], ["Si", 0.0037, 0.7551, 0.3499], ["Ge", 0.2502, 0.4986, 0.3519], ["Si", 0.5041, 0.2519, 0.3514], ["Ge", 0.7531, 0.0038, 0.3549], ["Si", 0.5043, 0.7546, 0.353], ["Ge", 0.7539, 0.5034, 0.3529], ["Si", 0.1236, 0.1264, 0.3077], ["Si", 0.3764, 0.3736, 0.3077], ["Si", 0.1236, 0.6264, 0.3077], ["Si", 0.3764, 0.8736, 0.3077], ["Si", 0.6236, 0.1264, 0.3077], ["Si", 0.8764, 0.3736, 0.3077], ["Si", 0.6236, 0.6264, 0.3077], ["Si", 0.8764, 0.8736, 0.3077], ["Si", 0.9986, 0.0014, 0.2647], ["Si", 0.2514, 0.2486, 0.2647], ["Si", 0.9986, 0.5014, 0.2647], ["Si", 0.2514, 0.7486, 0.2647], ["Si", 0.4986, 0.0014, 0.2647], ["Si", 0.7514, 0.2486, 0.2647], ["Si", 0.4986, 0.5014, 0.2647], ["Si", 0.7514, 0.7486, 0.2647], ["Ge", 0.1236, 0.3736, 0.2208], ["Si", 0.3764, 0.1264, 0.2208], ["Ge", 0.1236, 0.8736, 0.2208], ["Si", 0.3764, 0.6264, 0.2208], ["Ge", 0.6236, 0.3736, 0.2208], ["Si", 0.8764, 0.1264, 0.2208], ["Ge", 0.6236, 0.8736, 0.2208], ["Si", 0.8764, 0.6264, 0.2208], ["Si", 0.9986, 0.2486, 0.1758], ["Ge", 0.2514, 0.0014, 0.1758], ["Si", 0.9986, 0.7486, 0.1758], ["Ge", 0.2514, 0.5014, 0.1758], ["Si", 0.4986, 0.2486, 0.1758], ["Ge", 0.7514, 0.0014, 0.1758], ["Si", 0.4986, 0.7486, 0.1758], ["Ge", 0.7514, 0.5014, 0.1758], ["Si", 0.1236, 0.1264, 0.1319], ["Si", 0.3764, 0.3736, 0.1319], ["Si", 0.1236, 0.6264, 0.1319], ["Si", 0.3764, 0.8736, 0.1319], ["Si", 0.6236, 0.1264, 0.1319], ["Si", 0.8764, 0.3736, 0.1319], ["Si", 0.6236, 0.6264, 0.1319], ["Si", 0.8764, 0.8736, 0.1319], ["Si", 0.9954, 0.0041, 0.0874], ["Si", 0.2454, 0.2548, 0.0884], ["Si", 0.0001, 0.5014, 0.0873], ["Si", 0.2461, 0.7548, 0.0871], ["Si", 0.4989, 0.0019, 0.0867], ["Si", 0.7521, 0.2427, 0.0856], ["Si", 0.4953, 0.5017, 0.0909], ["Si", 0.7515, 0.7501, 0.0896], ["Ge", 0.1198, 0.3755, 0.0396], ["Si", 0.3638, 0.1267, 0.0455], ["Ge", 0.0999, 0.863, 0.0425], ["Si", 0.3814, 0.6307, 0.0461], ["Ge", 0.6015, 0.3599, 0.048], ["Si", 0.8771, 0.1195, 0.036], ["Ge", 0.6274, 0.8695, 0.0432], ["Si", 0.8806, 0.6344, 0.0457], ["Si", 0.0238, 0.2273, 0.9925], ["Ge", 0.224, 0.0118, 0.0013], ["Si", 0.9714, 0.7324, 0.9835], ["Ge", 0.2715, 0.5031, 0.997], ["Si", 0.4574, 0.2625, 0.9989], ["Ge", 0.7654, 0.9571, 0.9883], ["Si", 0.5233, 0.7257, 0.0001], ["Ge", 0.7286, 0.5037, 0.0125], ["O", 0.7214, 0.0999, 0.6695], ["Mg", 0.4108, 0.8266, 0.5213], ["Mg", 0.9912, 0.1477, 0.7029], ["O", 0.9914, 0.9749, 0.7006], ["Mg", 0.9554, 0.6469, 0.6004], ["Mg", 0.8636, 0.6164, 0.8421], ["O", 0.2782, 0.792, 0.4799], ["O", 0.455, 0.7529, 0.7167], ["Mg", 0.7445, 0.4898, 0.6047], ["O", 0.381, 0.3871, 0.4557], ["O", 0.0034, 0.7975, 0.7779], ["O", 0.268, 0.8585, 0.5602], ["O", 0.6643, 0.7196, 0.8849], ["O", 0.0771, 0.4683, 0.8891], ["Mg", 0.9212, 0.4412, 0.6857], ["Mg", 0.5109, 0.5942, 0.6928], ["Sm", 0.581, 0.5718, 0.8426], ["O", 0.2541, 0.9687, 0.6623], ["Mg", 0.0803, 0.9564, 0.6469], ["Mg", 0.9183, 0.4509, 0.9305], ["O", 0.8855, 0.8788, 0.455], ["O", 0.9617, 0.7327, 0.8745], ["Mg", 0.6048, 0.8213, 0.6032], ["O", 0.4862, 0.0267, 0.7144], ["O", 0.7331, 0.688, 0.8015], ["O", 0.1622, 0.3461, 0.6304], ["Mg", 0.6324, 0.8268, 0.8326], ["Mg", 0.1469, 0.1254, 0.7988], ["Mg", 0.0773, 0.6416, 0.9134], ["O", 0.7482, 0.1792, 0.7703], ["Mg", 0.7264, 0.5494, 0.7627], ["O", 0.1317, 0.6292, 0.4493], ["O", 0.1447, 0.0868, 0.8592], ["Sm", 0.1134, 0.2641, 0.889], ["O", 0.3216, 0.2897, 0.8868], ["Sm", 0.8988, 0.3347, 0.7835], ["Mg", 0.1121, 0.4941, 0.8293], ["Mg", 0.1398, 0.8619, 0.5157], ["Mg", 0.3893, 0.131, 0.5268], ["Mg", 0.3418, 0.3483, 0.828], ["O", 0.1981, 0.7206, 0.719], ["O", 0.779, 0.8445, 0.6229], ["Mg", 0.6483, 0.6107, 0.526], ["O", 0.777, 0.2983, 0.4915], ["Mg", 0.7322, 0.249, 0.709], ["Mg", 0.321, 0.7991, 0.6785], ["O", 0.4438, 0.2357, 0.6405], ["Mg", 0.3175, 0.6807, 0.8525], ["O", 0.8311, 0.5639, 0.5564], ["O", 0.7949, 0.4166, 0.7277], ["O", 0.7558, 0.4237, 0.9632], ["O", 0.8062, 0.3067, 0.5848], ["O", 0.5774, 0.9658, 0.7932], ["Mg", 0.2669, 0.2044, 0.6355], ["O", 0.8051, 0.5043, 0.8854], ["Mg", 0.1789, 0.425, 0.572], ["Mg", 0.8165, 0.9451, 0.6779], ["O", 0.9376, 0.6102, 0.9558], ["O", 0.4606, 0.9896, 0.4934], ["O", 0.5376, 0.532, 0.4832], ["O", 0.5596, 0.4635, 0.9046], ["O", 0.2615, 0.2087, 0.4888], ["O", 0.1081, 0.7532, 0.9642], ["Mg", 0.009, 0.2714, 0.6087], ["Mg", 0.542, 0.0847, 0.6576], ["O", 0.46, 0.7883, 0.9587], ["Mg", 0.4694, 0.3389, 0.5927], ["Mg", 0.814, 0.8298, 0.8985], ["Mg", 0.4396, 0.418, 0.5177], ["O", 0.1303, 0.1318, 0.9762], ["O", 0.9148, 0.2679, 0.6663], ["O", 0.5027, 0.2577, 0.5383], ["O", 0.2612, 0.2218, 0.705], ["O", 0.6997, 0.428, 0.8104], ["Mg", 0.0842, 0.7888, 0.8351], ["Mg", 0.4717, 0.1817, 0.8708], ["O", 0.3772, 0.3786, 0.979], ["O", 0.532, 0.7279, 0.5545], ["O", 0.4264, 0.0052, 0.8746], ["O", 0.4705, 0.2406, 0.807], ["Sm", 0.3597, 0.6391, 0.763], ["O", 0.5032, 0.9591, 0.6153], ["Mg", 0.905, 0.3909, 0.5286], ["Mg", 0.4139, 0.3166, 0.6954], ["Mg", 0.7574, 0.706, 0.6644], ["O", 0.0549, 0.3084, 0.549], ["Mg", 0.5722, 0.8781, 0.7334], ["O", 0.178, 0.337, 0.8063], ["O", 0.9864, 0.2903, 0.9474], ["Mg", 0.313, 0.0544, 0.7166], ["O", 0.0769, 0.4779, 0.7166], ["Mg", 0.406, 0.9386, 0.8136], ["O", 0.8741, 0.8401, 0.9658], ["Mg", 0.0661, 0.6314, 0.757], ["O", 0.562, 0.2742, 0.7222], ["O", 0.6512, 0.2191, 0.8799], ["O", 0.9595, 0.5257, 0.7976], ["O", 0.2427, 0.9867, 0.7709], ["O", 0.5442, 0.5412, 0.7579], ["Mg", 0.9079, 0.6597, 0.5116], ["O", 0.0621, 0.0163, 0.491], ["O", 0.1901, 0.646, 0.808], ["Sm", 0.757, 0.1022, 0.8349], ["O", 0.0417, 0.8006, 0.625], ["O", 0.7446, 0.8226, 0.7175], ["Mg", 0.6309, 0.3153, 0.934], ["Sm", 0.1994, 0.5346, 0.662], ["Mg", 0.2504, 0.9802, 0.8921], ["O", 0.5201, 0.1959, 0.9586], ["O", 0.2222, 0.7977, 0.883], ["O", 0.9977, 0.7818, 0.5425], ["Mg", 0.9246, 0.8915, 0.5869], ["O", 0.9629, 0.5049, 0.4843], ["Mg", 0.4601, 0.6039, 0.5947], ["O", 0.3839, 0.5172, 0.8425], ["O", 0.2767, 0.5743, 0.9439], ["O", 0.3527, 0.4615, 0.5701], ["Mg", 0.1313, 0.1576, 0.5287], ["O", 0.603, 0.6358, 0.6414], ["O", 0.8606, 0.5671, 0.6478], ["Mg", 0.5586, 0.1267, 0.7613], ["O", 0.3622, 0.4886, 0.7014], ["O", 0.6324, 0.1284, 0.4587], ["Mg", 0.5007, 0.9572, 0.9333], ["O", 0.6874, 0.9636, 0.9384], ["O", 0.8979, 0.2484, 0.847], ["Mg", 0.1623, 0.3313, 0.7409], ["Mg", 0.8298, 0.8254, 0.7779], ["O", 0.7942, 0.9135, 0.839], ["O", 0.5958, 0.4615, 0.5705], ["O", 0.627, 0.6236, 0.9851], ["Mg", 0.6713, 0.3037, 0.5421], ["O", 0.7509, 0.7057, 0.4851], ["O", 0.9662, 0.0658, 0.6099], ["Mg", 0.111, 0.8802, 0.7387], ["Mg", 0.3821, 0.4443, 0.9132], ["Mg", 0.8156, 0.1648, 0.6235], ["O", 0.3245, 0.6793, 0.6323], ["Mg", 0.1856, 0.7337, 0.5937], ["Mg", 0.6886, 0.5797, 0.9263], ["O", 0.2652, 0.1223, 0.5754], ["O", 0.4502, 0.7551, 0.8186], ["Mg", 0.3326, 0.9708, 0.6024], ["O", 0.1131, 0.5712, 0.5968], ["Mg", 0.5707, 0.364, 0.7744], ["Mg", 0.2789, 0.7725, 0.9471], ["O", 0.0358, 0.2079, 0.7568], ["O", 0.2974, 0.9612, 0.9529], ["Mg", 0.7555, 0.3545, 0.8622]]}, "structure_after_r2scan": {"lattice_angstrom": [[10.99, 0.0, 0.0], [0.0, 10.99, 0.0], [0.0, 0.0, 31.25]], "sites_fractional": [["Si", 0.988, 0.9812, 0.4442], ["Si", 0.283, 0.2693, 0.442], ["Si", 0.0235, 0.5249, 0.4377], ["Si", 0.2333, 0.7261, 0.434], ["Si", 0.5222, 0.027, 0.4467], ["Si", 0.7335, 0.2314, 0.4454], ["Si", 0.4819, 0.4867, 0.4352], ["Si", 0.781, 0.7724, 0.4402], ["Ge", 0.1256, 0.3671, 0.4001], ["Si", 0.3874, 0.1299, 0.3983], ["Ge", 0.1228, 0.876, 0.3959], ["Si", 0.3777, 0.6257, 0.3927], ["Ge", 0.6282, 0.3697, 0.3979], ["Si", 0.8805, 0.1287, 0.4021], ["Ge", 0.6217, 0.8745, 0.4024], ["Si", 0.8829, 0.6324, 0.3946], ["Si", 0.9989, 0.2476, 0.3536], ["Ge", 0.2552, 0.0052, 0.3533], ["Si", 0.0018, 0.753, 0.3497], ["Ge", 0.2482, 0.4965, 0.3513], ["Si", 0.5028, 0.2506, 0.3511], ["Ge", 0.7519, 0.0024, 0.3548], ["Si", 0.5033, 0.7533, 0.3522], ["Ge", 0.7528, 0.5025, 0.3527], ["Si", 0.1236, 0.1264, 0.3077], ["Si", 0.3764, 0.3736, 0.3077], ["Si", 0.1236, 0.6264, 0.3077], ["Si", 0.3764, 0.8736, 0.3077], ["Si", 0.6236, 0.1264, 0.3077], ["Si", 0.8764, 0.3736, 0.3077], ["Si", 0.6236, 0.6264, 0.3077], ["Si", 0.8764, 0.8736, 0.3077], ["Si", 0.9986, 0.0014, 0.2647], ["Si", 0.2514, 0.2486, 0.2647], ["Si", 0.9986, 0.5014, 0.2647], ["Si", 0.2514, 0.7486, 0.2647], ["Si", 0.4986, 0.0014, 0.2647], ["Si", 0.7514, 0.2486, 0.2647], ["Si", 0.4986, 0.5014, 0.2647], ["Si", 0.7514, 0.7486, 0.2647], ["Ge", 0.1236, 0.3736, 0.2208], ["Si", 0.3764, 0.1264, 0.2208], ["Ge", 0.1236, 0.8736, 0.2208], ["Si", 0.3764, 0.6264, 0.2208], ["Ge", 0.6236, 0.3736, 0.2208], ["Si", 0.8764, 0.1264, 0.2208], ["Ge", 0.6236, 0.8736, 0.2208], ["Si", 0.8764, 0.6264, 0.2208], ["Si", 0.9986, 0.2486, 0.1758], ["Ge", 0.2514, 0.0014, 0.1758], ["Si", 0.9986, 0.7486, 0.1758], ["Ge", 0.2514, 0.5014, 0.1758], ["Si", 0.4986, 0.2486, 0.1758], ["Ge", 0.7514, 0.0014, 0.1758], ["Si", 0.4986, 0.7486, 0.1758], ["Ge", 0.7514, 0.5014, 0.1758], ["Si", 0.1236, 0.1264, 0.1319], ["Si", 0.3764, 0.3736, 0.1319], ["Si", 0.1236, 0.6264, 0.1319], ["Si", 0.3764, 0.8736, 0.1319], ["Si", 0.6236, 0.1264, 0.1319], ["Si", 0.8764, 0.3736, 0.1319], ["Si", 0.6236, 0.6264, 0.1319], ["Si", 0.8764, 0.8736, 0.1319], ["Si", 0.9968, 0.0031, 0.0877], ["Si", 0.2465, 0.2533, 0.0882], ["Si", 0.0008, 0.5002, 0.0876], ["Si", 0.2454, 0.7558, 0.0874], ["Si", 0.4993, 0.0008, 0.0872], ["Si", 0.7514, 0.242, 0.0859], ["Si", 0.4964, 0.4995, 0.0909], ["Si", 0.7522, 0.7491, 0.0894], ["Ge", 0.1183, 0.3726, 0.0393], ["Si", 0.3636, 0.1219, 0.0455], ["Ge", 0.0966, 0.8604, 0.0424], ["Si", 0.3795, 0.6286, 0.0471], ["Ge", 0.5998, 0.3551, 0.0476], ["Si", 0.8752, 0.1175, 0.0367], ["Ge", 0.6238, 0.867, 0.0434], ["Si", 0.879, 0.6292, 0.0457], ["Si", 0.0207, 0.2232, 0.9934], ["Ge", 0.2205, 0.0092, 0.0019], ["Si", 0.9627, 0.727, 0.9845], ["Ge", 0.2736, 0.4961, 0.9986], ["Si", 0.4586, 0.255, 0.9991], ["Ge", 0.7633, 0.9554, 0.9896], ["Si", 0.5221, 0.7199, 0.0008], ["Ge", 0.7275, 0.4984, 0.0135], ["O", 0.7154, 0.086, 0.667], ["Mg", 0.4057, 0.8246, 0.5197], ["Mg", 0.9426, 0.12, 0.7155], ["O", 0.9767, 0.9556, 0.6995], ["Mg", 0.9507, 0.6358, 0.5991], ["Mg", 0.8607, 0.6164, 0.8434], ["O", 0.2771, 0.787, 0.4783], ["O", 0.4533, 0.7395, 0.7155], ["Mg", 0.734, 0.482, 0.6036], ["O", 0.3755, 0.387, 0.4551], ["O", 0.0006, 0.7902, 0.7768], ["O", 0.2613, 0.8545, 0.5582], ["O", 0.6691, 0.7142, 0.8851], ["O", 0.0702, 0.467, 0.8908], ["Mg", 0.9178, 0.4257, 0.683], ["Mg", 0.5125, 0.5788, 0.6942], ["Sm", 0.5845, 0.5548, 0.845], ["O", 0.2433, 0.9534, 0.6615], ["Mg", 0.0682, 0.9506, 0.6464], ["Mg", 0.9152, 0.4499, 0.931], ["O", 0.8798, 0.8802, 0.4544], ["O", 0.9585, 0.736, 0.8735], ["Mg", 0.6034, 0.8372, 0.5946], ["O", 0.4757, 0.0103, 0.7099], ["O", 0.7321, 0.6771, 0.8003], ["O", 0.1603, 0.336, 0.6318], ["Mg", 0.6313, 0.8144, 0.8317], ["Mg", 0.1514, 0.0977, 0.7978], ["Mg", 0.0668, 0.6434, 0.9127], ["O", 0.8034, 0.1528, 0.7581], ["Mg", 0.7286, 0.5326, 0.7634], ["O", 0.132, 0.6239, 0.449], ["O", 0.1463, 0.0664, 0.858], ["Sm", 0.1027, 0.2497, 0.8892], ["O", 0.3184, 0.2796, 0.8868], ["Sm", 0.9264, 0.3304, 0.7798], ["Mg", 0.1107, 0.4931, 0.8315], ["Mg", 0.136, 0.8561, 0.5128], ["Mg", 0.3843, 0.1284, 0.5262], ["Mg", 0.3329, 0.3375, 0.8284], ["O", 0.1909, 0.7056, 0.7173], ["O", 0.7698, 0.8324, 0.6188], ["Mg", 0.6436, 0.6075, 0.5242], ["O", 0.7759, 0.2943, 0.4905], ["Mg", 0.7319, 0.24, 0.7074], ["Mg", 0.319, 0.7888, 0.678], ["O", 0.4532, 0.2359, 0.6388], ["Mg", 0.3167, 0.6711, 0.8545], ["O", 0.8282, 0.5559, 0.5556], ["O", 0.7949, 0.4077, 0.7262], ["O", 0.7557, 0.4215, 0.9636], ["O", 0.7861, 0.3008, 0.5858], ["O", 0.5722, 0.9607, 0.7904], ["Mg", 0.2751, 0.2039, 0.6354], ["O", 0.7974, 0.4952, 0.8837], ["Mg", 0.1737, 0.4139, 0.5727], ["Mg", 0.8059, 0.9293, 0.674], ["O", 0.9133, 0.6181, 0.9514], ["O", 0.4587, 0.9879, 0.4925], ["O", 0.5302, 0.536, 0.4811], ["O", 0.5534, 0.4599, 0.9085], ["O", 0.2554, 0.2081, 0.4885], ["O", 0.1026, 0.7338, 0.966], ["Mg", 0.0172, 0.2441, 0.6117], ["Mg", 0.5386, 0.0776, 0.6551], ["O", 0.4593, 0.7783, 0.9585], ["Mg", 0.4709, 0.3378, 0.5906], ["Mg", 0.8115, 0.8288, 0.8994], ["Mg", 0.438, 0.4209, 0.5173], ["O", 0.1257, 0.1277, 0.9751], ["O", 0.9113, 0.2475, 0.668], ["O", 0.4971, 0.2557, 0.5359], ["O", 0.2803, 0.2108, 0.7032], ["O", 0.7035, 0.4027, 0.8085], ["Mg", 0.083, 0.7865, 0.8344], ["Mg", 0.4712, 0.1733, 0.8735], ["O", 0.373, 0.3682, 0.9802], ["O", 0.5285, 0.727, 0.5533], ["O", 0.4278, 0.9945, 0.8754], ["O", 0.4622, 0.2272, 0.8068], ["Sm", 0.3566, 0.6233, 0.7642], ["O", 0.495, 0.9629, 0.6103], ["Mg", 0.902, 0.3851, 0.5294], ["Mg", 0.4243, 0.31, 0.6944], ["Mg", 0.7474, 0.6903, 0.6607], ["O", 0.0466, 0.2975, 0.5515], ["Mg", 0.5674, 0.8676, 0.7309], ["O", 0.1703, 0.3404, 0.8044], ["O", 0.9779, 0.2866, 0.9487], ["Mg", 0.3026, 0.0395, 0.7135], ["O", 0.0687, 0.4584, 0.7194], ["Mg", 0.4048, 0.925, 0.8151], ["O", 0.8762, 0.8452, 0.9677], ["Mg", 0.0613, 0.6213, 0.758], ["O", 0.5648, 0.256, 0.7249], ["O", 0.6532, 0.2147, 0.8781], ["O", 0.9578, 0.5274, 0.7998], ["O", 0.248, 0.966, 0.7697], ["O", 0.5459, 0.5256, 0.7578], ["Mg", 0.9054, 0.6507, 0.5104], ["O", 0.0583, 0.0127, 0.4899], ["O", 0.1864, 0.6442, 0.8098], ["Sm", 0.7528, 0.0948, 0.8265], ["O", 0.0348, 0.7931, 0.6232], ["O", 0.736, 0.8073, 0.7142], ["Mg", 0.6338, 0.3121, 0.9334], ["Sm", 0.1927, 0.5318, 0.6622], ["Mg", 0.2519, 0.9672, 0.8936], ["O", 0.5201, 0.1929, 0.9573], ["O", 0.2199, 0.7864, 0.8852], ["O", 0.9968, 0.7739, 0.5399], ["Mg", 0.9223, 0.8824, 0.5838], ["O", 0.9647, 0.4967, 0.484], ["Mg", 0.4582, 0.6012, 0.5944], ["O", 0.3794, 0.5069, 0.8407], ["O", 0.2785, 0.5645, 0.9455], ["O", 0.3476, 0.4557, 0.5705], ["Mg", 0.1252, 0.1527, 0.5277], ["O", 0.6015, 0.5974, 0.6414], ["O", 0.8598, 0.5565, 0.6463], ["Mg", 0.5209, 0.1124, 0.7586], ["O", 0.3618, 0.477, 0.7012], ["O", 0.6333, 0.124, 0.4582], ["Mg", 0.5022, 0.9444, 0.9338], ["O", 0.6868, 0.9573, 0.9389], ["O", 0.9098, 0.2376, 0.8453], ["Mg", 0.1702, 0.3116, 0.7365], ["Mg", 0.8266, 0.8125, 0.7744], ["O", 0.7892, 0.9056, 0.8362], ["O", 0.5896, 0.4621, 0.5645], ["O", 0.6286, 0.621, 0.9866], ["Mg", 0.6654, 0.2997, 0.5393], ["O", 0.7496, 0.704, 0.4849], ["O", 0.9601, 0.0558, 0.6068], ["Mg", 0.1046, 0.8651, 0.7352], ["Mg", 0.3782, 0.4313, 0.9159], ["Mg", 0.8107, 0.1586, 0.6225], ["O", 0.3211, 0.6776, 0.6301], ["Mg", 0.1792, 0.7275, 0.5913], ["Mg", 0.6947, 0.5776, 0.9284], ["O", 0.2603, 0.1203, 0.5759], ["O", 0.4507, 0.7471, 0.8206], ["Mg", 0.3217, 0.9642, 0.6012], ["O", 0.109, 0.5634, 0.5946], ["Mg", 0.565, 0.352, 0.7754], ["Mg", 0.2744, 0.7597, 0.9497], ["O", 0.0597, 0.1813, 0.7542], ["O", 0.2934, 0.9509, 0.9545], ["Mg", 0.7696, 0.3401, 0.8605]]}, "definitions": "The barrier for holes is the channel's valence edge less the insulator's, and that for electrons is the insulator's conduction edge less the channel's. By our own rule, the glass's valence edge passes over one filled level for every 20 anions, which in oxides usually puts it 0.2 to 0.7 eV under the highest, and with nitrogen can put it further. Its conduction edge passes over up to as many empty levels that are spread over fewer than ten atoms.", "run_times": ["r²SCAN and HSE06 on the channel's crystal in our DFT code (8 atoms): 120 s on 16 vCPUs (Intel Xeon).", "melt, quench and vibrations of the glass with PET-MAD, 6 runs (125 atoms): 2,139 to 2,365 s each on 4 vCPUs (AMD EPYC).", "r²SCAN relaxation of the glass in our DFT code, 6 runs (125 atoms): 99 to 243 s each on 16 vCPUs (AMD EPYC).", "levels of the glass in our DFT code, once with HSE06 and twice with dielectric-dependent PBE0, 6 runs (125 atoms): 297 to 491 s each on 16 vCPUs (AMD EPYC, Intel Xeon).", "melt and quench of the insulator on the channel with PET-MAD, 10 runs (237 atoms): 718 to 1,491 s each on 16 vCPUs (AMD EPYC, Intel Xeon).", "r²SCAN relaxation of the stack in our DFT code, 10 runs (237 atoms): 140 to 295 s each on 16 vCPUs (AMD EPYC)."]}